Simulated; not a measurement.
{"film": "amorphous In–Zn oxide (In:Zn = 2:1)", "defect": "two H in an oxygen vacancy", "method": "Plane-wave PAW DFT in VASP 6.6.1, with the potentials In_d, Ga_d_GW, Zn, O and H, at 450 eV, in a periodic amorphous cell of about 72 metal atoms, made self-consistent at the one k-point (¼, ¼, ¼). Each run begins with a rough one in PBEsol, which in a charged cell gives a BRMIX warning, as it starts from neutral atoms. Every run is a single point at a structure that r²SCAN relaxed in our DFT code, in a cell that a learned potential had quenched. A defect's structure is a minimum from a search about one site. It needn't be the lowest there, nor its charge the stable one. The cell has one defect for about 100 O, and a uniform background cancels any charge. Its O are matched to the perfect film's by the least movement, which also names any vacant site, and a distance from the defect is from the nearest of that site and its H. r²SCAN and LAK are meta-GGAs, and HSE06 is a screened hybrid. A shift is a core electron's binding energy, as XPS sees it, less its element's mean in the perfect cell. An initial-state shift has no hole, and is that of the depth of r²SCAN's 1s level, for the metals too. A shift with the hole comes from the cost in total energy of taking an electron from one atom's O 1s, In 3d, Ga 2p or Zn 2p shell and out of the cell, while the valence electrons relax, without spin, and the atoms and the other core electrons are held. That cost less the 1s level's depth is set against its mean over eight O, or two atoms of that metal, drawn at random from the perfect cell, and the difference is added to the initial-state shift. A defect's cell is aligned with the perfect one on the levels of the half of the atoms that lie furthest from the defect. The atoms described are any hydroxyl's O, the nearest metal to any H on metal and, where electrons are trapped, the nearby metal or pair of metals whose spheres gain most s electrons in r²SCAN. Beside an H, those must also match the metals that hold the electrons in our DFT code. If that leaves no O or no metal, the most changed one is added, which is that within 4 Å whose 1s level the defect moves most, up or down. In, Ga and Zn count as bonded to O within 2.65, 2.35 and 2.5 Å, and to H within 2.45, 2.2 and 2.25, and H to O within 1.3.", "film's_making": "The film is modelled by 8 cubic, periodic and stoichiometric cells of 168 atoms, with no surface and no hydrogen of their own. A learned potential cooled each from a melt, at 30 K/ps from 1,900 to 700 K, at no pressure. Most compositions were cooled more slowly, but those like this one then tend to crystallise. r²SCAN relaxed the cells to zero pressure, though a cube keeps a shear stress of about 1 GPa, and aged them: it put a vacancy (neutral, and +2) or a proton at each O, or a hydride beside each metal atom, relaxed, undid that and relaxed again, and kept any form that was over 0.04 eV lower with no O–O or metal–metal bond. A wider search can still find lower ones. A sputtered or ALD film isn't made so, and its structure may differ.", "known_errors": "An initial-state shift can have the wrong sign beside a defect: in our first 450 or so defects, r²SCAN's hole added 0.4 to 1.0 eV at a hydroxyl, and took 0.3 to 1.0 eV from a metal with trapped electrons, 0.2 ± 0.1 from a hydride's metal and 0.1 ± 0.2 from an O beside a vacancy. Beside a charged defect that was alone, with no free carriers, the shifts would be roughly 0.2 eV higher for each positive charge and lower for each negative one, which can be 100% of them, and that isn't added. The few drawn atoms leave the zero of the shifts with a hole unsure by about 0.04 eV, or 8% of a shift of 0.5 eV. In five defects' cells, a cutoff of 600 eV or four k-points moved r²SCAN's shifts by at most 0.01 eV, or 2% of their mean size. Between gases, such shifts were within about 5% of those of PySCF with all electrons, though each metal had only two or three gases. No larger cell was tried, and no second code has repeated a film.", "lab_check": "Against hydroxyls' measured O 1s shifts in eight crystalline hydroxides and oxyhydroxides, r²SCAN's were 14% (0.16 eV) off on average, mostly too small, which passes our bar of 25%. LAK's and HSE06's were 12% off. In amorphous InGaZnO₄, ZnGa₂O₄ and ZnAl₂O₄, seven separations of O 1s from a metal's line, less the same in that metal's own oxide, were 92% (0.23 eV) off in r²SCAN, which misses that bar, though the sources themselves scatter by 0.1 to 0.3 eV. The shifts of metal–metal bonds in GaSe and InSe had the right sign and were 33% too small, but are too few for a test. No shift at a vacancy or a hydride was checked.", "series": "XPS shifts: pairs of H in oxygen vacancies in amorphous In–Zn oxide (In:Zn = 2:1)", "cell": {"name": "cell 1, site 108", "atoms_with_no_defect": "In48 Zn24 O96", "side_Å": 13.05, "film's_density_g/cm³": 6.48}, "charge": "0", "hydrogen_is": "two H on metals", "metals_about_the_vacant_site_in_the_perfect_film": "In2Zn2", "atoms_within_4_Å_of_the_defect_or_described_below,_by_their_numbers_in_this_cell,_xyz_in_Å": "the vacant site: -0.67 -0.45 -1.27; H 167: 0.00 0.00 0.00; H 168: -1.25 -0.31 -2.20; Zn 66: -2.54 0.65 -1.63; Zn 69: -0.47 -1.57 0.68; In 45: -0.23 -1.70 -2.92; In 30: 1.12 0.95 -1.18; Zn 51: -1.06 1.17 1.66; O 93: 1.52 -0.82 -2.27; O 132: -1.16 -0.68 2.26; O 164: -1.81 2.30 -2.55; O 97: -2.08 1.77 0.11; O 165: -2.02 -2.87 -2.89; O 88: 1.07 -2.61 0.12; O 160: 0.69 2.76 -0.14; O 150: -3.81 -0.70 -0.84; O 157: -2.12 -2.55 0.25; O 92: 2.94 0.54 -0.16; O 130: -0.81 -1.38 -4.99; Zn 55: -3.25 -2.47 -1.49; Zn 56: -0.37 2.20 -3.83; O 154: 0.41 2.04 2.60; In 19: 2.79 -1.72 -0.85; O 120: -4.22 1.05 -3.08; Zn 65: -1.06 3.16 -0.95; O 148: 2.03 -0.88 2.92; In 8: 2.03 2.80 1.43; O 143: 1.35 2.34 -2.73; O 118: 0.60 1.05 -5.20; O 115: -2.42 1.31 -5.44; In 0: -2.51 -2.66 -4.93; O 84: 0.73 -3.66 -2.79", "atoms": [{"line": "O 1s of atom 164", "is": "the most changed O within 4 Å", "neighbours_(and_how_many_O_each_metal_has)": "Zn at 1.92 Å (4 O), Zn at 1.97 Å (4 O), Zn at 2.03 Å (4 O), In at 2.22 Å (6 O)", "from_the_defect_Å": 2.7, "in_the_perfect_film": "Zn at 1.93 Å (4 O), Zn at 2.03 Å (4 O), Zn at 2.05 Å (4 O), In at 2.22 Å (6 O)", "moved_from_there_Å": 0.18, "initial-state_shift_in_r²SCAN_eV": -0.27, "of_which_the_change_from_the_perfect_film_eV": -0.29, "shift_with_the_hole_eV": {"r²SCAN": -0.25, "LAK": -0.28, "HSE06": -0.31}}, {"line": "Zn 2p of atom 69", "is": "the nearest metal to an H on metal", "neighbours": "O at 1.94, 1.95 and 1.97 Å; H at 1.78 Å; nearest metal Zn at 2.97 Å", "from_the_defect_Å": 1.78, "in_the_perfect_film": "O at 1.95, 1.96, 1.97 and 2.04 Å; nearest metal Zn at 3.05 Å", "moved_from_there_Å": 0.26, "initial-state_shift_in_r²SCAN_eV": 0.48, "of_which_the_change_from_the_perfect_film_eV": 0.57, "shift_with_the_hole_eV": {"r²SCAN": 0.09, "LAK": 0.07, "HSE06": 0.11}}, {"line": "Zn 2p of atom 66", "is": "the nearest metal to an H on metal", "neighbours": "O at 2.01, 2.03, 2.12 and 2.25 Å; H at 1.71 Å; nearest metal Zn at 2.88 Å", "from_the_defect_Å": 1.71, "in_the_perfect_film": "O at 1.95, 1.96, 1.99 and 2.05 Å; nearest metal Zn at 2.84 Å", "moved_from_there_Å": 0.37, "initial-state_shift_in_r²SCAN_eV": 0.35, "of_which_the_change_from_the_perfect_film_eV": 0.41, "shift_with_the_hole_eV": {"r²SCAN": 0.03, "LAK": 0.05, "HSE06": 0.03}}], "other_atoms_within_4_Å": {"columns": "the atom (and its neighbours), its distance from the defect in Å, its initial-state shift in r²SCAN, and the change in that from the perfect film, in eV", "rows": ["In 45 (4 O and 1 H, was 5 O) 1.87 0.37 0.19", "In 30 (4 O and 1 H, was 5 O) 1.88 0.12 0.26", "Zn 51 (4 O, was 5 O) 2.29 -0.08 0.39", "O 93 (In3) 2.43 0.02 0.13", "O 132 (InZn2) 2.63 -0.23 -0.02", "O 97 (InZn3) 2.73 0.04 0.28", "O 165 (In2Zn2) 2.76 0.05 -0.08", "O 88 (In2Zn2) 2.83 0.32 0.06", "O 160 (In3Zn, was In2Zn2) 2.85 -0.26 0.08", "O 150 (InZn3) 2.93 0.08 -0.09", "O 157 (In2Zn2) 2.98 0.06 0.09", "O 92 (In4) 2.99 0.24 0.14", "O 130 (In4) 3.02 0.32 -0.04", "Zn 55 (4 O) 3.02 0.25 0.05", "Zn 56 (4 O) 3.12 0.16 -0.15", "O 154 (In3Zn) 3.33 -0.01 0.21", "In 19 (6 O) 3.38 0.16 0.24", "O 120 (In2Zn2) 3.39 -0.29 0.08", "Zn 65 (4 O) 3.46 0.01 0.09", "O 148 (In3) 3.66 -0.18 0.03", "In 8 (5 O) 3.74 -0.55 -0.04", "O 143 (In2Zn2) 3.74 -0.03 -0.28", "O 118 (In3Zn) 3.78 -0.02 0.09", "O 115 (In2Zn) 3.81 -0.32 0.04", "In 0 (6 O) 3.82 0.03 -0.06", "O 84 (In3Zn) 3.82 0.11 0.01"]}, "initial-state_shifts_in_r²SCAN_of_the_cell's_95_O": {"mean_change_from_the_perfect_film_of_the_18_within_4_Å_eV": 0.02, "greatest_eV": {"here": 0.76, "at_the_same_sites_in_the_perfect_film": 0.78}, "number_over_+0.8_eV": {"here": 0, "at_the_same_sites_in_the_perfect_film": 0}}, "mean_seconds_for_one_hole_on_16_vCPUs,_with_the_last_two_starting_from_r²SCAN's_orbitals": {"the start in PBEsol": 279, "r²SCAN": 435, "LAK": 487, "HSE06": 2517}, "run_times": ["r²SCAN ground state, with core levels and field gradients, in VASP, 2 runs (168 to 169 atoms): 677 to 762 s each on 16 vCPUs (AMD EPYC, Intel Xeon).", "single points with a core hole in r²SCAN, then LAK, then HSE06, in VASP, 3 runs (169 atoms): 3,558 to 3,852 s each on 16 vCPUs (AMD EPYC, Intel Xeon).", "LAK ground state, with core levels and field gradients, in VASP (169 atoms): 998 s on 16 vCPUs (AMD EPYC).", "HSE06 ground state, with core levels and field gradients, in VASP (169 atoms): 2,746 s on 16 vCPUs (AMD EPYC)."]}